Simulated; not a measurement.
{"formula": "Rb2AuBi", "space_group": "Cmcm", "property": "lattice thermal conductivity", "of": {"temperature_K": 600}, "method": {"name": "the phonons' Boltzmann equation with three-phonon, four-phonon and isotope scattering, and wave-like tunnelling between branches, on forces from r²SCAN+rVV10", "program": "The DFT code, phono3py 4.13 and FourPhonon 1.3, with our own scripts for the force constants", "known_error": "In our tests near 300 K, some in PBEsol, crystals that were too anharmonic for this method or had imaginary modes came out at 0.3 to 4 times the measured value."}, "notes": ["The crystal is taken as perfectly ordered, and any mixing of its elements on one kind of site, as in a solid solution, would usually lower the conductivity, and greatly if their masses differ widely.", "Wavevectors q are in the reciprocal axes of the conventional cell.", "The vibrations are calculated without spin–orbit coupling, which can shift them with such heavy atoms."], "caution": "Some of these results are doubtful; see the notes after them.", "structure": {"cell": {"a": 11.088, "b": 7.94, "c": 6.935}, "sites": [["Rb", "8g", 0.1674, 0.3164, 0.25], ["Au", "4a", 0, 0, 0], ["Bi", "4c", 0, 0.7327, 0.25]], "relaxed_in": "r²SCAN+rVV10", "starting_structure": "a calculated one, made by putting other elements into a structure from the Materials Project or the Crystallography Open Database and relaxing it with the learned potential PET-OMat"}, "values": {"conductivity_W_per_m_K": null}, "ground_state": {"method": "r²SCAN+rVV10", "program": "dft", "energy_above_hull_meV_per_atom": 0, "magnetic_order": "none"}, "notes_on_the_results": {"notes": ["The conductivity isn't settled, since in displacements as large as thermal motion's at 600 K the cubic forces are 44.3% of the harmonic ones, and we trust force constants of the lattice at rest only up to 30%. The fitted force constants give no imaginary phonon.", "Its phonons' widths are on average 18.6% of their frequencies, counting none as over 100%, where we trust this perturbation theory only up to 8%. Without four-phonon scattering, whose calculated rates are unsure once they are so high, the mean width would be 10.9%. The solution itself came to 0.22 W/(m K), as a mean over directions. That and the figures below may be far off, and count as no values. In our tests, crystals that were too anharmonic mostly came out at 0.4 to 0.9 times their measured conductivities, but CuI at 4 times. The force constants were fitted to the forces in 140 randomly displaced supercells, with Born charges found by perturbation theory with r²SCAN.", "By direction, the solution came to 0.25 W/(m K) along a, 0.22 along b and 0.20 along c.", "The heat capacity is 1.08 MJ/(m³ K). In displacements as large as classical thermal motion's, the cubic forces are 44% of the harmonic ones. The strongest bonds set that figure, which says little of a loosely held atom. Over all the modes, most of which carry little heat, the phonons' widths are on average 18.6% of their frequencies, and would be 10.9% without four-phonon scattering. Four-phonon collisions make 34% of the scattering of those that carry the heat.", "Half of the heat is carried by phonons below 15 cm⁻¹, and nine tenths below 68, in a spectrum that reaches 155 and whose widest gap runs from 110 to 135. Half is carried by free paths of over 4.9 nm, in modes that hold 0.79% of the heat capacity. Half is carried by phonons that are faster than 1.1 km/s, and half by those that live longer than 4.2 ps. These medians follow whichever modes still carry the heat, so more scattering can raise them.", "By frequency, in steps of 10 cm⁻¹ from zero, the shares of the heat are 23, 42, 9, 4, 4, 3, 4, 3 and 2%, with 4% above 90. By branch, counted from the lowest at each wavevector, the first 6 carry 22, 32, 21, 1, 2 and 2%, and the other 18 together 21%.", "These are the 8 modes with the largest shares of the heat on this mesh of 1,386 wavevectors, each with its number of equivalent wavevectors, its frequency, speed and lifetime, and their joint share: branch 2 at q = (0, 1/9, 0), ×2, 6 cm⁻¹, 1.3 km/s, 65 ps, 3.4%; branch 2 at q = (1/7, 1/9, 1/11), ×8, 10 cm⁻¹, 1.6 km/s, 15 ps, 3.3%; branch 2 at q = (0, 0, 1/11), ×2, 6 cm⁻¹, 1.4 km/s, 58 ps, 2.9%; branch 3 at q = (1/7, 0, 0), ×2, 10 cm⁻¹, 2.2 km/s, 21 ps, 2.7%; branch 3 at q = (0, 1/9, 0), ×2, 11 cm⁻¹, 2.2 km/s, 15 ps, 2.3%; branch 3 at q = (1/7, 1/9, 0), ×4, 12 cm⁻¹, 1.9 km/s, 12 ps, 2.0%; branch 3 at q = (1/7, 0, 1/11), ×4, 11 cm⁻¹, 1.9 km/s, 12 ps, 1.9%; branch 2 at q = (1/7, 1/9, 0), ×4, 9 cm⁻¹, 1.3 km/s, 21 ps, 1.9%. The modes nearest Γ also stand for the longer waves that the mesh misses, so their shares, and those of the lowest frequencies, depend on the mesh. The four-phonon rates are sampled at random, so the lifetime and share of a mode that is scattered mostly that way can be far off.", "It would be 38% higher without four-phonon scattering, the same with one isotope of each element, and the same by relaxation times. Tunnelling between modes gives 42% of it, or 0.09 W/(m K), which is left out of the shares of the heat above. Our own correction for the longest sound waves, which phono3py's mesh samples poorly, gives 7% of the conductivity. In grains of 100 nm, whose walls scatter every phonon, it is 0.21 W/(m K), or 95% as much. That includes 0.09 W/(m K) of tunnelling, which was calculated again with the walls' scattering added to the modes' widths. Of the heat in those grains, tunnelling aside, half is carried below 16 cm⁻¹ and nine tenths below 71, and the lowest three branches carry 70%. With tunnelling, the conductivity within such a grain is 0.23 W/(m K) along a, 0.20 along b and 0.19 along c. Tunnelling isn't calculated again for the mean values without four-phonon scattering and with one isotope of each element, but is held at 0.09 W/(m K).", "By the fitted force constants, the lowest optical mode at Γ is 27 cm⁻¹, with 66% of its kinetic energy on Au, 21% on Bi and 13% on Rb; and the lowest mode of the waves that double the cell, at q = (1/2, 1/2, 1/2), is 15 cm⁻¹, with 50% of its kinetic energy on Bi, 38% on Au and 12% on Rb. Under 40 cm⁻¹ the fit can be off by tens of cm⁻¹, and can hide a weak instability. A mode can be low because its atoms are heavy, so these shares needn't show which atom is held most loosely.", "At 600 K its phonons are strongly damped. Heat then also shifts their frequencies, which is left out, and can change the value by a third or more.", "A separate calculation of its harmonic spectrum, by frozen waves, found no imaginary mode at its own wavevectors.", "The remaining notes are on the crystal's structure and ground state.", "Spin–orbit coupling narrows the gap in r²SCAN+rVV10 little, if at all. In our tests on such compounds of Pb, Bi or Po, that gap was typically 20 to 30% narrower than HSE06's, which may itself be too wide."]}, "run_times": {"this_property": ["Drawing of randomly displaced supercells: 1 s on 4 vCPUs (AMD EPYC).", "r²SCAN+rVV10 single point, 122 runs: from 5 s (24 atoms, 9 k-points) to 45 s (40 atoms, 18 k-points) on 16 vCPUs, summing to 25 min.", "r²SCAN+rVV10 single point, 22 runs: from 11 s (24 atoms, 6 k-points) to 16 s (32 atoms, 4 k-points) on 4 vCPUs (AMD EPYC), summing to 5.0 min.", "r²SCAN DFPT permittivity and Born charges with their ground state (8 atoms, 72 k-points, 6×6×6 k-mesh for the density and further k-points of its own for the field's response): 91 s on 16 vCPUs (Intel Xeon).", "phono3py and FourPhonon, phonon Boltzmann transport with three-phonon scattering and randomly sampled four-phonon processes, after a fit of force constants to given forces (8 atoms, 1,386 three-phonon q-points): 3.8 min on 16 vCPUs (Intel Xeon).", "Together these used 8.4 vCPU-hours."]}}